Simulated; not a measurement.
{"formula": "FeNi12As3", "space_group": "P4/mmm", "property": "relaxed structure and formation energy", "method": {"name": "r²SCAN", "program": "dft", "known_error": "On magnetic metals in our tests, it missed measured formation enthalpies by 0.08 eV per atom and volumes by 2% on average. Its competing phases and elements may have used any of our builds. Put on one zero, their energies agreed within 0.13 meV per atom in nine of ten, but about one magnetic run in fifty ended in another state."}, "notes": ["A learned potential took the relaxation's first steps, and DFT finished it. No distortion of lower symmetry was looked for, except any that an order of spins or orbitals brings, so the crystal may be unstable against one.", "The hull is built from a list of measured and predicted phases of these elements, in the same method. Most of those were relaxed by a learned potential and then loosely by DFT, which in a few left the potential's cell as it was.", "In our tests the cohesive energies of 22 transition metals missed by 0.4 eV per atom on average, and a compound carries its elements' errors in proportion.", "The states at the Fermi level are averaged over about 0.1 eV.", "A label such as Ni1 counts that element's sites, in the structure's order.", "Our list of phases has no other structure of this formula, so none was compared.", "r²SCAN puts the magnetic metals Cr, Fe and Co too low in energy beside many of their compounds, so one that has been made can seem unstable, most of all where that element is among its competing phases. In our tests, the formation energies of CoSb, Co₂P, Zr₂Co, HfCo₂, FeGe, FeSi and Cr₃Si lay about 0.1 to 0.2 eV per atom above measured ones, but those of Pt's alloys with Cr or Fe (CrPt₃, FePt, FePt₃ and Fe₃Pt) lay about as far below.", "r²SCAN can give a metal moments that are too large, or that the real one lacks, and can choose the wrong order."], "caution": "Some of these results are doubtful; see the notes after them.", "values": {"formation_energy_eV_per_atom": -0.117, "energy_above_hull_meV_per_atom": 59, "cohesive_energy_eV_per_atom": 4.44, "band_gap_eV": 0.0, "states_at_fermi_level_per_eV_per_atom": 0.82, "unenhanced_sommerfeld_coefficient_mJ_per_K2_per_mol_of_atoms": 1.94, "density_g_per_cm3": 9.15, "volume_Å3_per_atom": 11.17, "magnetic_order": "ferromagnetic", "kind_of_order_is_decided_in_this_method": false, "net_moment_μB_per_formula_unit": 9.05, "dimensions_of_bonding": 3, "is_polar": false, "nearest_neighbours_Å": {"Fe–Ni": 2.48, "Ni–Ni": 2.48, "Ni–As": 2.51}, "neighbours": {"Fe": "12 Ni (8 at 2.48 and 4 at 2.51 Å) [cuboctahedron]", "Ni1": "8 Ni at 2.48 Å and 4 Fe at 2.51 Å [cuboctahedron]", "Ni2, Ni3 and Ni5": "4 As at 2.51 to 2.53 Å and 8 Ni at 2.51 to 2.54 Å", "Ni4": "2 Fe at 2.48 Å, 8 Ni (2 at 2.48, 4 at 2.51 and 2 at 2.54 Å) and 2 As at 2.52 Å", "As1 and As2": "12 Ni at 2.51 to 2.53 Å [AsNi₁₂ cuboctahedron]"}, "shortest_distances_of_other_pairs_Å": {"Fe–Fe": 3.54}, "lowest_mixture_of_other_formulas": [{"formula": "Ni12As5", "space_group": "I4/m", "share_of_atoms": 0.637, "formation_energy_eV_per_atom": -0.224, "structure_is_by_analogy": true}, {"formula": "FeNi8", "space_group": "I4/mmm", "share_of_atoms": 0.203, "formation_energy_eV_per_atom": -0.06, "structure_is_from": "Alexandria"}, {"formula": "FeNi3", "space_group": "Pm-3m", "share_of_atoms": 0.16, "formation_energy_eV_per_atom": -0.13, "structure_is_from": "the Materials Project"}], "energy_above_that_mixture_meV_per_atom": 59}, "structure": {"cell": {"a": 3.544, "c": 14.23}, "sites": [["Fe", "1a", 0, 0, 0], ["Ni", "1c", 0.5, 0.5, 0], ["Ni", "1d", 0.5, 0.5, 0.5], ["Ni", "2h", 0.5, 0.5, 0.2497], ["Ni", "4i", 0, 0.5, 0.122], ["Ni", "4i", 0, 0.5, 0.3744], ["As", "1b", 0, 0, 0.5], ["As", "2g", 0, 0, 0.2478]], "relaxed_in": "r²SCAN", "before_relaxation": {"source": "a calculated one from the Alexandria database", "space_group": "P4/mmm", "cell": {"a": 3.578, "c": 14.342}, "sites": [["Fe", "1a", 0, 0, 0], ["Ni", "1c", 0.5, 0.5, 0], ["Ni", "1d", 0.5, 0.5, 0.5], ["Ni", "2h", 0.5, 0.5, 0.2509], ["Ni", "4i", 0, 0.5, 0.1223], ["Ni", "4i", 0, 0.5, 0.3748], ["As", "1b", 0, 0, 0.5], ["As", "2g", 0, 0, 0.2456]]}}, "notes_on_the_results": {"notes": ["Through their 4 As, Ni2, Ni3 and Ni5 each share edges with 12 Ni, and corners with 20 Ni (Ni–As–Ni 119 to 180°). Through its 2 As, Ni4 shares edges with 3 Ni, and corners with 16 Ni (Ni–As–Ni 60 to 180°). That count leaves out Fe.", "The formation energy is relative to ferromagnetic bcc Fe, ferromagnetic fcc Ni and black As (not its usual form).", "The relaxed crystal is itself among the listed phases, one from Alexandria.", "The magnetic order is undecided, since the lowest states are too close to rank with confidence."]}, "run_times": {"relaxation_and_ground_state": ["The learned potential PET-OMat, first guess at the structure, which DFT may not use (16 atoms): 10 s on 4 vCPUs (AMD EPYC).", "r²SCAN single point, 4 runs (16 atoms): from 23 s (256 k-points, light settings) to 53 s (256 k-points, spin-polarised, light settings) on 4 vCPUs (Intel Xeon), summing to 2.6 min.", "r²SCAN single point, 12 runs (spin-polarised): from 24 s (32 atoms, 128 k-points, light settings) to 9.8 min (64 atoms, 338 k-points) on 16 vCPUs (Intel Xeon), summing to 28 min.", "r²SCAN relaxation, 3 runs (spin-polarised): from 54 s (16 atoms, 256 k-points, 5 steps) to 4.2 min (64 atoms, 121 k-points, 4 steps) on 16 vCPUs (Intel Xeon), summing to 6.9 min.", "r²SCAN single point with band energies (16 atoms, 1,352 k-points, bands at 141 k-points, spin-polarised): 80 s on 16 vCPUs (Intel Xeon).", "Together these used 9.8 vCPU-hours."]}}